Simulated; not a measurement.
{"formula": "C14H32Gd2O28", "space_group": "P-1", "property": "band gap", "method": {"name": "HSE06, without phonons or spin–orbit coupling", "program": "dft", "known_error": "In our tests on crystals other than halides to which it gave 4 to 6 eV, HSE06 missed 14 measured band gaps by 0.4 eV on average, nearly always too narrow, and 28 edges of absorption by as much, either way."}, "notes": ["The least direct gap is taken within one spin.", "HSE06 with spin–orbit coupling isn't set up here for magnets.", "Coordinates of k are in the reciprocal axes of the conventional cell.", "The remaining notes are on the crystal's structure and ground state.", "r²SCAN+rVV10 can choose the wrong magnetic order, or give one to a crystal that really has none."], "caution": "The crystal's structure or ground state is in some doubt; see the notes after the results.", "structure": {"cell": {"a": 6.078, "b": 8.679, "c": 12.982, "alpha": 100.67, "beta": 101.69, "gamma": 96.91}, "sites": [["Gd", "2i", 0.2511, 0.2226, 0.224], ["H", "2i", 0.0613, 0.7514, 0.426], ["H", "2i", 0.1552, 0.64, 0.9976], ["H", "2i", 0.1173, 0.3554, 0.789], ["H", "2i", 0.1757, 0.1136, 0.6848], ["H", "2i", 0.1807, 0.9272, 0.3149], ["H", "2i", 0.1663, 0.3183, 0.4538], ["H", "2i", 0.2138, 0.5189, 0.0688], ["H", "2i", 0.2522, 0.9831, 0.5191], ["H", "2i", 0.3003, 0.591, 0.5005], ["H", "2i", 0.3697, 0.495, 0.7435], ["H", "2i", 0.2843, 0.4559, 0.8942], ["H", "2i", 0.3501, 0.758, 0.8579], ["H", "2i", 0.366, 0.2231, 0.8741], ["H", "2i", 0.4232, 0.3087, 0.6027], ["H", "2i", 0.46, 0.2082, 0.0306], ["H", "2i", 0.4656, 0.8965, 0.1112], ["C", "2i", 0.0511, 0.9297, 0.0185], ["C", "2i", 0.0795, 0.9527, 0.5302], ["C", "2i", 0.0906, 0.991, 0.6508], ["C", "2i", 0.2324, 0.8842, 0.7073], ["C", "2i", 0.2488, 0.5952, 0.2896], ["C", "2i", 0.3964, 0.5109, 0.4591], ["C", "2i", 0.4653, 0.576, 0.3668], ["O", "2i", -0.0023, 0.7979, 0.9534], ["O", "2i", 0, 0.2134, 0.5105], ["O", "2i", 0.1313, 0.0305, 0.3292], ["O", "2i", 0.1354, 0.7967, 0.7577], ["O", "2i", 0.158, 0.7165, 0.313], ["O", "2i", 0.1686, 0.4847, 0.2085], ["O", "2i", 0.1809, 0.9588, 0.1108], ["O", "2i", 0.2573, 0.5639, 0.0116], ["O", "2i", 0.2607, 0.3607, 0.4086], ["O", "2i", 0.2793, 0.3867, 0.8231], ["O", "2i", 0.3893, 0.1275, 0.9027], ["O", "2i", 0.4267, 0.5399, 0.6862], ["O", "2i", 0.4349, 0.8915, 0.6988], ["O", "2i", 0.4948, 0.2547, 0.1095]], "relaxed_in": "r²SCAN+rVV10", "starting_structure": "a measured one from the Crystallography Open Database"}, "values": {"band_gap_eV": 5.69, "gap_type": "between opposite spins", "valence_top_at": "zone-boundary point k = (0.5, −0.5, 0)", "conduction_bottom_at": "zone-boundary point k = (0, 0, 0.5)", "least_direct_gap_eV": 5.74, "least_direct_gap_at": "zone-boundary point k = (0.5, −0.5, 0)", "band_gap_with_spin_orbit_eV": null}, "ground_state": {"method": "r²SCAN+rVV10", "program": "dft", "energy_above_hull_meV_per_atom": 91, "band_gap_eV": 4.32, "magnetic_order": "ferromagnetic", "kind_of_order_is_decided_in_this_method": false}, "notes_on_the_results": {"notes": ["The valence top is in the majority spin, and the conduction bottom in the other.", "The remaining notes are on the crystal's structure and ground state.", "The magnetic order is undecided, since the lowest states are too close to rank with confidence."]}, "run_times": {"this_property": ["HSE06 single point with band energies (76 atoms, 12 k-points, bands at 7 k-points, spin-polarised): 82 s on 32 vCPUs (AMD EPYC)."]}}